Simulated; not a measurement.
{"formula": "ScAg3Al2", "space_group": "P6_3/mmc", "property": "electric field gradients and quadrupole couplings", "method": {"name": "r²SCAN", "program": "dft", "known_error": "In our tests on 74 crystals, 83 quadrupole couplings of various elements lay typically 10% from the measured ones, and within 25% four times in five, though small ones can be far off."}, "notes": ["The gradients are for atoms at rest. Vzz is the tensor's principal value of largest size. A coupling is the size of eQVzz/h, for the isotope's tabulated quadrupole moment Q (Stone, IAEA, INDC(NDS)-0833, 2021). A site's number counts its element's sites in the structure's order."], "caution": "Some of these results are doubtful; see the notes after them.", "values": {"sites": {"Sc": {"Vzz_1e21_V_per_m2": -2.31, "asymmetry": 0.0, "isotope": "45Sc", "quadrupole_coupling_size_MHz": 12.3, "highest_NQR_line_MHz": 2.63}, "Ag1": {"Vzz_1e21_V_per_m2": -3.57, "asymmetry": 0.0}, "Ag2": {"Vzz_1e21_V_per_m2": 6.16, "asymmetry": 0.0}, "Al": {"Vzz_1e21_V_per_m2": 2.3, "asymmetry": 0.0, "Vzz_axis": "along c (towards a neighbouring Ag)", "isotope": "27Al", "quadrupole_coupling_size_MHz": 8.16, "highest_NQR_line_MHz": 2.45}}}, "structure": {"cell": {"a": 4.519, "c": 11.897}, "sites": [["Sc", "2b", 0, 0, 0.25], ["Ag", "2a", 0, 0, 0], ["Ag", "4f", "1/3", "2/3", 0.1194], ["Al", "4f", "1/3", "2/3", 0.6201]], "relaxed_in": "r²SCAN", "starting_structure": "a calculated one from the Alexandria database"}, "ground_state": {"method": "r²SCAN", "program": "dft", "energy_above_hull_meV_per_atom": 64, "magnetic_order": "none"}, "notes_on_the_results": {"notes": ["By Löwdin's projections, Al's p orbital along the axis of Vzz holds 0.76 electrons, and the two across it 0.96 each on average. These counts move charge from anions to cations, so they compare only between sites with like neighbours, and to about 0.03 electron. In our tests such counts followed large changes of a gradient, but not always those of about 10%.", "At Sc, Ag1 and Ag2, a coarser mesh of k-points may change the gradient by up to a quarter, or by 0.04 × 10²¹ V/m² where it is small."]}, "run_times": {"this_property": ["r²SCAN single point with electric field gradients (12 atoms, 1,176 k-points): 8 s on 16 vCPUs (AMD EPYC).", "r²SCAN single point with electric field gradients (12 atoms, 605 k-points): 11 s on 4 vCPUs (AMD EPYC).", "r²SCAN single point (12 atoms, 605 k-points): 17 s on 4 vCPUs (AMD EPYC).", "Together these used 4.0 vCPU-minutes."]}}